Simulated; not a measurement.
{"formula": "KAl2Br7", "space_group": "P2_1/c", "property": "surface energy and band edges", "of": {"face": "(0 1 0)", "termination": "2 Br, with KBr2 at 0.26 Å beneath it as cut"}, "method": {"name": "r²SCAN+rVV10 on a slab, with HSE06 for the band edges that are marked so", "program": "dft", "known_error": "In our tests on ten faces, ionisation energies were on average 0.4 eV off in HSE06 and 0.8 in r²SCAN, and up to 1.1 and 1.7 too low (MgO), and seven faces' affinities 0.3 and 0.4 eV off on average, and up to 0.9 and 1.2; the surface energy is untested."}, "notes": ["The cut breaks 4.8 K–Br (3.44 to 3.77 Å) bonds per nm², for the two new faces together.", "The slab is bare and stoichiometric. A learned potential (PET-OMat) chose its cut and starting positions, from which r²SCAN+rVV10 relaxed it, with its middle held. A reconstruction may have been missed.", "The remaining notes are on the crystal's structure and ground state.", "The gap of a halide in r²SCAN+rVV10 is typically 25 to 35% too narrow, by our tests."], "values": {"surface_energy_J_per_m2": 0.1, "ionisation_energy_eV": 7.34, "electron_affinity_eV": 2.57, "ionisation_energy_hse06_eV": 7.82, "electron_affinity_hse06_eV": 2.44, "gap_at_face_eV": 4.77, "tensile_surface_stress_averaged_over_directions_N_per_m": -0.1, "outer_atoms_move_out_from_slab_middle_A": {"Br": 0.06}}, "structure": {"cell": {"a": 10.467, "b": 10.592, "c": 14.295, "beta": 123.27}, "sites": [["K", "4e", 0.1076, 0.1097, 0.3768], ["Al", "4e", 0.172, 0.7135, 0.4562], ["Al", "4e", 0.3951, 0.2083, 0.7938], ["Br", "4e", 0.0337, 0.0811, 0.1225], ["Br", "4e", 0.158, 0.6267, 0.0588], ["Br", "4e", 0.2138, 0.7114, 0.8257], ["Br", "4e", 0.2054, 0.0992, 0.7937], ["Br", "4e", 0.3764, 0.2194, 0.6276], ["Br", "4e", 0.38, 0.5769, 0.5873], ["Br", "4e", 0.4371, 0.1023, 0.3812]], "relaxed_in": "r²SCAN+rVV10", "starting_structure": "a measured one from the Crystallography Open Database", "slab": {"atoms": 80, "thickness_A": 21.2, "surface_cell": {"a": 10.47, "b": 12.24, "gamma": 102.4}}}, "ground_state": {"method": "r²SCAN+rVV10", "program": "dft", "energy_above_hull_meV_per_atom": 11, "magnetic_order": "none"}, "run_times": {"this_property": ["The learned potential PET-OMat, first guess at the structure, which DFT may not use (40 atoms): 9 s on 4 vCPUs (Intel Xeon).", "The learned potential PET-OMat, screening and relaxations of candidate slabs, 4 runs: from 96 s (at most 128 atoms, 1 face) to 14 min (at most 128 atoms, 13 faces) on 16 vCPUs (AMD EPYC), summing to 22 min.", "r²SCAN+rVV10 relaxation in a fixed cell, 8 runs (4 k-points, cell with vacuum): from 30 s (40 atoms, 5 steps) to 3.3 min (120 atoms, 10 steps) on 16 vCPUs, summing to 9.8 min.", "r²SCAN+rVV10 single point, 15 runs: from 12 s (40 atoms, 12 k-points) to 80 s (120 atoms, 4 k-points, cell with vacuum) on 16 vCPUs (AMD EPYC), summing to 6.7 min.", "r²SCAN+rVV10 single point with band energies, 5 runs: from 11 s (40 atoms, 6 k-points, bands at 1 k-point) to 2.3 min (120 atoms, 4 k-points, bands at 14 k-points, cell with vacuum) on 16 vCPUs (AMD EPYC), summing to 7.7 min.", "HSE06 single point (40 atoms, 4 k-points): 19 s on 32 vCPUs (AMD EPYC).", "HSE06 single point, 4 runs (cell with vacuum): from 42 s (40 atoms, 2 k-points) to 2.3 min (80 atoms, 2 k-points) on 16 vCPUs (AMD EPYC), summing to 6.0 min.", "Together these used 14 vCPU-hours.", "These runs were for 4 cuts of its faces together."]}}